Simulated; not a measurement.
{"formula": "Ba2AlSbSe5", "space_group": "Cmc2_1", "property": "piezoelectric response", "method": {"name": "r²SCAN+rVV10, from the Berry phases and stresses of strained cells, the Born charges and the vibrations at Γ, at 0 K, with the response to a field in r²SCAN", "program": "dft", "known_error": "In our tests of r²SCAN on three crystals like wurtzite, d₃₃ was 2 to 20% from the measured one, and a soft crystal's coefficients, or those whose electrons' and atoms' parts largely cancel, can be much further off."}, "notes": ["The coefficients are the independent ones of one domain, in Voigt's notation, with x along a and y in the plane of a and b. e is for a held strain, and d for a free crystal. Both change sign in the inverted crystal.", "The values leave out spin–orbit coupling.", "The remaining notes are on the crystal's structure and ground state.", "The gap in r²SCAN+rVV10 is typically 20 to 30% too narrow, by our tests."], "caution": "Some of these results are doubtful; see the notes after them.", "values": {"largest_longitudinal_e_C_per_m2": null, "largest_longitudinal_d_pC_per_N": null, "largest_shear_d_pC_per_N": null, "size_of_hydrostatic_d_pC_per_N": null, "largest_longitudinal_g_mV_m_per_N": null, "largest_thickness_coupling_k2_percent": null, "largest_shear_thickness_coupling_k2_percent": null, "largest_clamped_film_e31f_C_per_m2": null, "largest_harvesting_figure_GPa": null, "e_C_per_m2": null, "d_pC_per_N": null}, "structure": {"cell": {"a": 4.199, "b": 18.597, "c": 13.451}, "sites": [["Ba", "4a", 0, 0.1157, 0], ["Ba", "4a", 0, 0.1297, 0.3587], ["Al", "4a", 0, 0.4472, 0.2663], ["Sb", "4a", 0, 0.2039, 0.6548], ["Se", "4a", 0, 0.0251, 0.6747], ["Se", "4a", 0, 0.291, 0.0149], ["Se", "4a", 0, 0.3207, 0.3102], ["Se", "4a", 0, 0.3435, 0.6776], ["Se", "4a", 0, 0.494, 0.9211]], "relaxed_in": "r²SCAN+rVV10", "starting_structure": "a calculated one from the Alexandria database"}, "ground_state": {"method": "r²SCAN+rVV10", "program": "dft", "energy_above_hull_meV_per_atom": 13, "magnetic_order": "none"}, "notes_on_the_results": {"notes": ["The numbers that follow are only as calculated, and are too unsure to count as results. A small error in the forces would change the coefficients e by more than a quarter, mostly through the vibration at 25 cm⁻¹. That vibration's kinetic energy is 76% Sb and 21% Se.", "Piezoelectric stress coefficients, with x along a and y in the plane of a and b: e₁₅ = 3.04, e₂₄ = −0.06, e₃₁ = 0.08, e₃₂ = 0.34 and e₃₃ = −0.15 C/m². Strain coefficients, for a free crystal, as calculated but too unsure to count: d₁₅ = 101, d₂₄ = −3.4, d₃₁ = 1.9, d₃₂ = 9.8 and d₃₃ = −9.6 pC/N.", "Elastic constants, with the atoms free and no field: C₁₁ = 84.1, C₁₂ = 25.5, C₁₃ = 33.3, C₂₂ = 60.3, C₂₃ = 31.1, C₃₃ = 53.9, C₄₄ = 16.6, C₅₅ = 30.2 and C₆₆ = 22.8 GPa.", "The longitudinal e is largest in size along (x, y, z) = (0.82, 0.00, 0.57), at +2.34 C/m². Of that, +0.23 comes from the electrons with the atoms held, and +2.11 from the atoms' shifts, to which the vibration at 25 cm⁻¹ (76% Sb and 21% Se, by kinetic energy) gives +2.27.", "The coupling k² of a plate's longitudinal thickness vibration is too unsure to count as a result, since a strain or a vibration is so soft that a small error in its stiffness would change it by more than a quarter. A shear thickness vibration's k² is too unsure to count as a result, since a small error in the forces would change it by more than a quarter.", "A clamped film's transverse coefficient e₃₁,f is too unsure to count as a result, since a small error in the forces would change it by more than a quarter.", "The strain coefficients d are too unsure to count one by one, since together they would change by more than a quarter with C₁₁, C₂₂, … C₆₆ each 1 GPa stiffer and the vibrations stiffer by their likely error. Most of that change comes from the vibrations, the lowest of which is at 25 cm⁻¹. So stiffened, the largest longitudinal d would be 25.8 pC/N and the largest shear coefficient would be 68.9 pC/N. A plate's largest voltage coefficient g is less sensitive, and is 66.3 mV m/N in size, with the field along c. The hydrostatic coefficient, which is the polarisation that an equal pressure on all sides gives, is less sensitive, and is 2.0 pC/N in size. For a field along the polar axis, in whichever sense gives the larger result, the least of the three principal strain coefficients is −9.6 pC/N.", "Those oversensitive figures came out as follows: the longitudinal k² 5.5%, the shear k² 14.9%, e₃₁,f 2.71 C/m², e₃₁,f²/ε 7.3 GPa, the largest longitudinal d 37.7 pC/N and the largest shear coefficient 100.6 pC/N."]}, "run_times": {"this_property": ["r²SCAN+rVV10 finite-difference Γ-point phonons with their ground state (18 atoms, 40 k-points): 7.8 min on 16 vCPUs (Intel Xeon).", "r²SCAN DFPT permittivity and Born charges with their ground state (18 atoms, 40 k-points, further k-points of its own for the field's response): 2.3 min on 16 vCPUs (Intel Xeon).", "r²SCAN+rVV10 single point with Berry-phase polarisation, 7 runs (18 atoms, 192 k-points): 25 to 88 s each on 16 vCPUs, summing to 7.3 min.", "Together these used 4.6 vCPU-hours."]}}